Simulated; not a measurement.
{"formula": "ZrSeS", "space_group": "P3m1", "property": "piezoelectric response", "method": {"name": "r²SCAN+rVV10, from the Berry phases and stresses of strained cells, the Born charges and the vibrations at Γ, at 0 K, with the response to a field in r²SCAN", "program": "dft", "known_error": "In our tests of r²SCAN on three crystals like wurtzite, d₃₃ was 2 to 20% from the measured one, and a soft crystal's coefficients, or those whose electrons' and atoms' parts largely cancel, can be much further off."}, "notes": ["The coefficients are the independent ones of one domain, in Voigt's notation, with x along a and y in the plane of a and b. e is for a held strain, and d for a free crystal. Both change sign in the inverted crystal."], "caution": "The crystal's structure or ground state is in some doubt; see the notes after the results.", "values": {"largest_longitudinal_e_C_per_m2": 0.3, "largest_longitudinal_d_pC_per_N": 3.9, "largest_shear_d_pC_per_N": 7.4, "size_of_hydrostatic_d_pC_per_N": 0.8, "largest_longitudinal_g_mV_m_per_N": 12.4, "largest_thickness_coupling_k2_percent": 0.2, "largest_shear_thickness_coupling_k2_percent": 0.4, "largest_clamped_film_e31f_C_per_m2": 0.31, "largest_harvesting_figure_GPa": 0.26, "e_C_per_m2": {"e15": -0.07, "e22": -0.27, "e31": -0.07, "e33": -0.01}, "d_pC_per_N": {"d15": -5.4, "d22": -2.5, "d31": -0.4, "d33": 0.0}, "elastic_constants_GPa": {"C11": 130, "C12": 26.9, "C13": 9.0, "C33": 36.9, "C44": 10.3, "C14": -3.0}}, "structure": {"cell": {"a": 3.731, "c": 6.029}, "sites": [["Zr", "1a", 0, 0, 0], ["Se", "1b", "1/3", "2/3", 0.2686], ["S", "1c", "2/3", "1/3", 0.7697]], "relaxed_in": "r²SCAN+rVV10", "starting_structure": "a calculated one from the Materials Project"}, "ground_state": {"method": "r²SCAN+rVV10", "program": "dft", "energy_above_hull_meV_per_atom": 0, "magnetic_order": "none"}, "notes_on_the_results": {"notes": ["The longitudinal e is largest in size along (x, y, z) = (0.00, 0.97, 0.22), at −0.30 C/m². Of that, −0.02 comes from the electrons with the atoms held, and −0.28 from the atoms' shifts, to which the vibration at 224 cm⁻¹ (84% S and 11% Se, by kinetic energy) gives −1.20.", "A plate's most nearly longitudinal thickness vibration has a coupling k² of up to 0.2%, with the plate's normal along (x, y, z) = (0.00, 0.64, 0.77). Along it, the static permittivity with the cell held is 22.7, and the stiffness against stretching is 51 GPa. A shear thickness vibration's k² is up to 0.4%, with the normal along a. Its motion is along (x, y, z) = (0.00, 1.00, −0.07), with an e of 0.28 C/m² in size and a stiffness at zero field of 51.7 GPa. The static permittivity along that normal is 46.9.", "In a film that its substrate holds in the plane, the transverse coefficient e₃₁,f, which is the charge on its faces for a stretch in the plane, is up to 0.31 C/m² in size, with the film's normal along (x, y, z) = (0.00, −1.00, 0.01). With that normal, e₃₁,f is −0.31 C/m² for a stretch along (x, y, z) = (1.00, 0.00, 0.00), against −0.02 for one across that. Of the −0.31, +0.03 comes from the electrons with the atoms held, and −0.34 from the atoms' shifts, to which the vibration at 123 cm⁻¹ (50% Se and 49% Zr, by kinetic energy) gives −0.22. The harvesting figure e₃₁,f²/ε is up to 0.26 GPa, with the normal along (x, y, z) = (0.00, −0.65, 0.76), where e₃₁,f is 0.23 C/m² in size and the film's relative permittivity is 23.6.", "In size, the largest longitudinal d is 3.9 pC/N, along (x, y, z) = (0.00, 0.91, 0.41). The largest voltage coefficient g of a plate with electrodes on its faces, which is d over the free crystal's permittivity, both along its normal, is 12.4 mV m/N, along (x, y, z) = (0.00, 0.73, 0.69). The largest shear coefficient of any cut is 7.4 pC/N in size, with the field along a, and the shear in a plane that contains the field. The hydrostatic coefficient, which is the polarisation that an equal pressure on all sides gives, is 0.8 pC/N in size. For a field along the polar axis, in whichever sense gives the larger result, the least of the three principal strain coefficients is 0.0 pC/N. That is no further from zero than its error of 0.8 pC/N, so its sign isn't settled.", "The remaining notes are on the crystal's structure and ground state.", "At its size, the gap in r²SCAN+rVV10 is typically 20 to 40% too narrow, by our tests, and can be under half the real one."]}, "run_times": {"this_property": ["r²SCAN+rVV10 finite-difference Γ-point phonons with their ground state (3 atoms, 243 k-points): 28 s on 4 vCPUs (Intel Xeon 6975P-C).", "r²SCAN DFPT permittivity and Born charges with their ground state (3 atoms, 243 k-points, 1,125-point k-mesh for the density and further k-points of its own for the field's response): 23 s on 4 vCPUs (AMD EPYC 9R05).", "r²SCAN+rVV10 single point with Berry-phase polarisation, 5 runs (3 atoms, 486 k-points): 5 to 8 s each on 4 vCPUs (AMD EPYC), summing to 37 s.", "Together these used 5.9 vCPU-minutes."]}}